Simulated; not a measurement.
{"subject": "A step of wet etching: the Si–N bond of Si(NH₂)₂(OH)–N(SiH₃)₂, attacked in water by HF with H₃PO₄, with 3 further water molecules", "context": "The cluster is a free molecule that stands for one site of silicon nitride, with no lattice to hold it. The etchant is met in hot phosphoric acid with a fluoride. Clusters and etchants are crossed systematically, so this needn't be a workable etch, and one step's rate isn't a film's etch rate.", "cluster_smiles": "N[Si:1](N)(O)[N:2]([SiH3])[SiH3]", "etchant_smiles": "[FH:3].OP(O)(O)=O", "numbered_atoms": "1 is the centre, 2 leaves it, and 3 or an atom like it attacks. Protons on N, O, S and halogens are free to move, so the names are of the starting forms.", "total_charge": 0, "method": {"search": "A learned potential (OrbMol-v2), with a correction for the solvent that we fitted to DFT, searched at random for the complexes, intermediates and saddles, with protons passing directly or by way of the other molecules. It kept only paths on which the named etchant breaks the named bond, though a water may bind the centre too, and which leave the cluster's other bonds whole. So an attack by another of the molecules, on another bond or on a capping group may be faster. Most of that search ran on a quicker network that we taught to copy the potential, which then refined the lowest. All structures are closed shells, so no path by way of radicals, or of the solid's own electrons and holes, was searched.", "structures_and_vibrations": "B3LYP-D4 in PySCF, in a C-PCM continuum of water with SMD's radii (but at least 2 Å for metals), then converged the lowest candidates, followed each saddle downhill to both its ends by relaxations in short steps, and gave the vibrations, by differences of its forces. Its basis is def2-SVP on H to F, and def2-TZVP on heavier atoms without the main groups' f functions, with diffuse functions on N, chalcogens and halogens. Every structure, vibration and energy here is from DFT or beyond. ", "energies": "Final energies are single points by PySCF, in the def2-TZVPD basis with density fitting, in SMD's continuum of water at 25 °C, with SMD18's radii for Br and I and at least 2 Å for each metal. Elements past Kr have def2's scalar-relativistic core potentials, and there is no other relativity, no spin–orbit coupling and no counterpoise correction. The second continuum is C-PCM, with 1.2 times the van der Waals radii (1.32 Å for H, and at least 2.4 Å for metals) and no surface tensions. The values in a vacuum are on the same structures. There most ions with two or more negative charges don't bind their last electrons, which only the basis holds in. CCSD(T) is a composite estimate of its basis limit in a vacuum, with ωB97M-V's solvation energy added: Hartree–Fock in quadruple zeta, MP2's correlation extrapolated from triple and quadruple zeta (both by PySCF), and Psi4's DLPNO-CCSD(T) less its local MP2 in triple zeta, with its normal cut-offs, but for a tight one on pairs and looser ones on triples. The bases are jun-cc-pV(n+d)Z for H, B to F and Al to Cl, cc-pwCVnZ for the d block, and aug-cc-pwCVnZ less its highest diffuse shell for the heavier p block, with core potentials from Cu on. The d block's outer cores and the heavier p block's d shells are correlated, and other cores are frozen. On 14 small reactions of ours, the local approximation was 0.014 eV (0.6% of their mean size) from canonical CCSD(T) on average, and at most 0.04 eV (3%), and bound every complex a little too weakly.", "charges_and_bond_orders": "Charges, Wiberg's bond orders (both in intrinsic atomic orbitals) and frontier levels are ωB97M-V's in SMD. Atoms are numbered by their lines in that point's own structure, and angles are in degrees.", "free_energies": "A free energy adds to each method's energy the zero-point and thermal terms of a rigid rotor and harmonic oscillator, with Grimme's free-rotor entropy for soft modes, at 1 mol/L. Each state is the lowest arrangement that was found for it, with no symmetry number or entropy of conformers, so values are for one bond. Changes of conformer and of hydrogen bonds, the moves of protons away from an intermediate's centre or within the reactants' and products' complexes, and a metal's uptake of water are all taken to be fast.", "barriers_and_rates": "The barrier is the largest rise in free energy along the path, from the separate reactants, their complex, or any intermediate that is reached before that rise's top. B3LYP-D4, with estimated thermal terms, judges which minima off the path are so reached. But where such a minimum seemed deep enough to raise the barrier, and its way in lay within about 30 kJ/mol of that top, ωB97M-V at 25 °C settles it for all methods. Every method's barrier is along the path that is lowest by ωB97M-V, which needn't be its own lowest. Rates are Eyring's, with no tunnelling or recrossing. The continuum is that of pure water at 25 °C at every temperature, which is a rough stand-in for a hot or concentrated bath, and its own entropy is counted in the energy. Bringing molecules together costs a gas's entropy here, so a barrier from the separate reactants probably grows too fast with temperature, by roughly 15 kJ/mol in 100 K, and these rates give no reliable activation energy."}, "known_errors": "These calculations missed their check against measurements, in every method. On 31 measured rates of molecules in water, ωB97M-V's barriers are 13 kJ/mol (17%) off on average, which is over a hundredfold in rate. It orders 49 of 53 clearly different pairs of molecules' rates rightly, but its differences are about as far off as the measured ones are large. Against 19 etch rates of Si, Ge and their compounds, each taken as one site's barrier, it's 27 kJ/mol (30%) off, and orders only 16 of 21 clear pairs rightly, so it doesn't predict selectivities. Its 22 activation energies are 30 kJ/mol (51%) too low on average. No molecule tested an oxidation, fluoride's attack on Si, or any bond of Si or Ge but Si–O, and nothing tested HfO₂, ZrO₂, a low-k film or any III–V compound but AlN. For Si–N bonds, ωB97M-V's barriers are 38 kJ/mol (40%) too low on average against six etch rates of silicon nitride, and they wrongly make it faster than silica in dilute HF. In our own tests, three new searches in place of the one, with an earlier and less thorough way of following them up, moved 102 barriers by 4 kJ/mol (6%) on average, 13 of them by over 10, and by at most 26. Converging and vibrating the structures again in a triple-zeta basis on every atom moved 21 smaller cases' barriers by 1.2 kJ/mol (1.4%) on average, and by at most 4. The forces leave out the grid's response. Adding it, on a finer grid, moved 34 structures' free energies by 0.3 kJ/mol on average (0.4% of a typical barrier), and by at most 3.", "separate_reactants": {"about": "The zero of every level is the cluster alone at 1 mol/L, and the etchant together with its waters at 1 mol/L, each in the continuum. That leaves out the coming together of HF and H₃PO₄ from a dilute bath, whose free energy is +3 kJ/mol by ωB97M-V at 1 mol/L, from three waters round each.", "cluster": {"centre": "Si2", "centre's_charge": 1.79, "centre's_neighbours": [{"atoms": "Si2–N5", "group": "N(Si)(Si), which leaves", "length_ang": 1.739, "bond_order": 0.7, "charge": -1.34, "hydrogen_bonds_accepted": 0}, {"atoms": "Si2–N1", "group": "NH₂", "length_ang": 1.707, "bond_order": 0.82, "charge": -1.05, "hydrogen_bonds_accepted": 0, "angle_from_the_leaving_atom": 119}, {"atoms": "Si2–N3", "group": "NH₂", "length_ang": 1.704, "bond_order": 0.83, "charge": -1.05, "hydrogen_bonds_accepted": 0, "angle_from_the_leaving_atom": 107}, {"atoms": "Si2–O4", "group": "OH", "length_ang": 1.661, "bond_order": 0.71, "charge": -0.91, "hydrogen_bonds_accepted": 0, "angle_from_the_leaving_atom": 101}], "highest_filled_eV": -9.498, "lowest_empty_eV": 0.801}, "etchant_with_its_waters": {"molecules": "H₃PO₄ + HF + 3 H₂O", "highest_filled_eV": -11.449}}, "mechanism": "associative: the centre takes a new group, and the bond breaks afterwards", "lowest_path_found": [{"point": "the reactants' complex", "molecules": "Si₃H₁₃N₃O²⁺ + H₂PO₄⁻ + F⁻ + 3 H₂O", "free_energy_at_25_C_kJ_per_mol": {"ωB97M-V": 4.1, "PBE0-D3(BJ)": -12.5, "r²SCAN-D4": -11.7, "LC-ωPBE-D3(BJ)": -7.2, "ωB97M-V in C-PCM": 15.9}, "energy_without_thermal_terms_by_ωB97M-V_kJ_per_mol": -73.2, "centre": "Si2", "centre's_charge": 1.85, "centre's_neighbours": [{"atoms": "Si2–N5", "group": "N(Si)(Si), which leaves", "length_ang": 1.685, "bond_order": 0.86, "charge": -1.32, "hydrogen_bonds_accepted": 0}, {"atoms": "Si2–N1", "group": "NH₃", "length_ang": 1.796, "bond_order": 0.61, "charge": -0.84, "hydrogen_bonds_accepted": 0, "angle_from_the_leaving_atom": 112}, {"atoms": "Si2–N3", "group": "NH₃", "length_ang": 1.795, "bond_order": 0.63, "charge": -0.83, "hydrogen_bonds_accepted": 0, "angle_from_the_leaving_atom": 112}, {"atoms": "Si2–O4", "group": "OH", "length_ang": 1.602, "bond_order": 0.87, "charge": -0.9, "hydrogen_bonds_accepted": 0, "angle_from_the_leaving_atom": 111}]}, {"point": "saddle 1", "what": "Between the two ends of its descents, Si2–O13 forms.", "unstable_mode_per_cm": "70i", "that_mode_mostly_changes": ["Si2–O13"], "free_energy_at_25_C_kJ_per_mol": {"ωB97M-V": 0.5, "PBE0-D3(BJ)": -3.0, "r²SCAN-D4": -6.7, "LC-ωPBE-D3(BJ)": -4.0, "ωB97M-V in C-PCM": 7.5}, "energy_without_thermal_terms_by_ωB97M-V_kJ_per_mol": -79.8, "note": "By ωB97M-V, with the thermal terms, it lies under a neighbouring minimum, and so is no barrier from that side.", "centre": "Si2", "centre's_charge": 1.77, "centre's_neighbours": [{"atoms": "Si2–N5", "group": "N(Si)(Si), which leaves", "length_ang": 1.718, "bond_order": 0.75, "charge": -1.34, "hydrogen_bonds_accepted": 0}, {"atoms": "Si2–N1", "group": "NH₃", "length_ang": 1.896, "bond_order": 0.5, "charge": -0.77, "hydrogen_bonds_accepted": 0, "angle_from_the_leaving_atom": 100}, {"atoms": "Si2–N3", "group": "NH₂", "length_ang": 1.709, "bond_order": 0.83, "charge": -1.0, "hydrogen_bonds_accepted": 1, "angle_from_the_leaving_atom": 121}, {"atoms": "Si2–O4", "group": "OH", "length_ang": 1.629, "bond_order": 0.8, "charge": -0.9, "hydrogen_bonds_accepted": 0, "angle_from_the_leaving_atom": 112}, {"atoms": "Si2–O13", "group": "O(P)", "length_ang": 2.362, "bond_order": 0.18, "charge": -0.96, "hydrogen_bonds_accepted": 1, "angle_from_the_leaving_atom": 86}]}, {"point": "intermediate 1", "what": "an adduct", "molecules": "Si₃H₁₄PN₃O₅ + HF + 3 H₂O", "free_energy_at_25_C_kJ_per_mol": {"ωB97M-V": -23.6, "PBE0-D3(BJ)": -27.4, "r²SCAN-D4": -26.2, "LC-ωPBE-D3(BJ)": -31.8, "ωB97M-V in C-PCM": -18.0}, "energy_without_thermal_terms_by_ωB97M-V_kJ_per_mol": -98.3, "centre": "Si2", "centre's_charge": 1.75, "centre's_neighbours": [{"atoms": "Si2–N5", "group": "N(Si)(Si), which leaves", "length_ang": 1.757, "bond_order": 0.66, "charge": -1.34, "hydrogen_bonds_accepted": 0}, {"atoms": "Si2–N1", "group": "NH₃", "length_ang": 1.993, "bond_order": 0.41, "charge": -0.76, "hydrogen_bonds_accepted": 0, "angle_from_the_leaving_atom": 91}, {"atoms": "Si2–N3", "group": "NH₂", "length_ang": 1.728, "bond_order": 0.8, "charge": -1.0, "hydrogen_bonds_accepted": 1, "angle_from_the_leaving_atom": 120}, {"atoms": "Si2–O4", "group": "OH", "length_ang": 1.664, "bond_order": 0.74, "charge": -0.9, "hydrogen_bonds_accepted": 0, "angle_from_the_leaving_atom": 114}, {"atoms": "Si2–O13", "group": "O(P)", "length_ang": 1.828, "bond_order": 0.47, "charge": -0.97, "hydrogen_bonds_accepted": 0, "angle_from_the_leaving_atom": 93}]}, {"point": "saddle 2", "what": "Between the two ends of its descents, H29 moves from O16 to N3 and H37 moves from F8 to O16.", "unstable_mode_per_cm": "906i", "that_mode_mostly_changes": ["N3–H29", "O16–H29", "F8–H37", "O16–H37"], "free_energy_at_25_C_kJ_per_mol": {"ωB97M-V": 0.3, "PBE0-D3(BJ)": -12.9, "r²SCAN-D4": -16.6, "LC-ωPBE-D3(BJ)": -13.8, "ωB97M-V in C-PCM": 7.1}, "energy_without_thermal_terms_by_ωB97M-V_kJ_per_mol": -68.1, "centre": "Si2", "centre's_charge": 1.77, "centre's_neighbours": [{"atoms": "Si2–N5", "group": "N(Si)(Si), which leaves", "length_ang": 1.744, "bond_order": 0.73, "charge": -1.33, "hydrogen_bonds_accepted": 0}, {"atoms": "Si2–N1", "group": "NH₃", "length_ang": 1.981, "bond_order": 0.43, "charge": -0.77, "hydrogen_bonds_accepted": 0, "angle_from_the_leaving_atom": 93}, {"atoms": "Si2–N3", "group": "NH₂", "length_ang": 1.787, "bond_order": 0.66, "charge": -0.92, "hydrogen_bonds_accepted": 1, "angle_from_the_leaving_atom": 118}, {"atoms": "Si2–O4", "group": "OH", "length_ang": 1.655, "bond_order": 0.77, "charge": -0.92, "hydrogen_bonds_accepted": 0, "angle_from_the_leaving_atom": 122}, {"atoms": "Si2–O13", "group": "O(P)", "length_ang": 1.821, "bond_order": 0.47, "charge": -0.97, "hydrogen_bonds_accepted": 0, "angle_from_the_leaving_atom": 92}], "other_changing_bonds": [{"atoms": "N3–H29", "length_ang": 1.372, "bond_order": 0.36}, {"atoms": "F8–H37", "length_ang": 1.181, "bond_order": 0.37}, {"atoms": "O16–H29", "length_ang": 1.155, "bond_order": 0.49}, {"atoms": "O16–H37", "length_ang": 1.167, "bond_order": 0.46}]}, {"point": "intermediate 2", "what": "an adduct", "molecules": "Si₃H₁₄PN₃O₅ + HF + 3 H₂O", "free_energy_at_25_C_kJ_per_mol": {"ωB97M-V": -60.0, "PBE0-D3(BJ)": -64.3, "r²SCAN-D4": -63.6, "LC-ωPBE-D3(BJ)": -69.3, "ωB97M-V in C-PCM": -51.9}, "energy_without_thermal_terms_by_ωB97M-V_kJ_per_mol": -138.4, "centre": "Si2", "centre's_charge": 1.79, "centre's_neighbours": [{"atoms": "Si2–N5", "group": "N(Si)(Si), which leaves", "length_ang": 1.745, "bond_order": 0.69, "charge": -1.34, "hydrogen_bonds_accepted": 0}, {"atoms": "Si2–N1", "group": "NH₃", "length_ang": 1.966, "bond_order": 0.46, "charge": -0.76, "hydrogen_bonds_accepted": 0, "angle_from_the_leaving_atom": 93}, {"atoms": "Si2–N3", "group": "NH₃", "length_ang": 1.961, "bond_order": 0.44, "charge": -0.75, "hydrogen_bonds_accepted": 0, "angle_from_the_leaving_atom": 93}, {"atoms": "Si2–O4", "group": "OH", "length_ang": 1.639, "bond_order": 0.79, "charge": -0.91, "hydrogen_bonds_accepted": 0, "angle_from_the_leaving_atom": 119}, {"atoms": "Si2–O13", "group": "O(P)", "length_ang": 1.667, "bond_order": 0.66, "charge": -0.97, "hydrogen_bonds_accepted": 0, "angle_from_the_leaving_atom": 114}]}, {"point": "saddle 3", "what": "Between the two ends of its descents, Si2–F8 forms, H36 moves from O16 to O12 and H37 moves from F8 to O16.", "unstable_mode_per_cm": "98i", "that_mode_mostly_changes": ["Si2–F8"], "free_energy_at_25_C_kJ_per_mol": {"ωB97M-V": -17.2, "PBE0-D3(BJ)": -18.4, "r²SCAN-D4": -25.5, "LC-ωPBE-D3(BJ)": -27.1, "ωB97M-V in C-PCM": 6.5}, "energy_without_thermal_terms_by_ωB97M-V_kJ_per_mol": -105.3, "centre": "Si2", "centre's_charge": 1.79, "centre's_neighbours": [{"atoms": "Si2–N5", "group": "N(Si)(Si), which leaves", "length_ang": 1.744, "bond_order": 0.7, "charge": -1.33, "hydrogen_bonds_accepted": 0}, {"atoms": "Si2–N1", "group": "NH₃", "length_ang": 1.921, "bond_order": 0.49, "charge": -0.75, "hydrogen_bonds_accepted": 0, "angle_from_the_leaving_atom": 99}, {"atoms": "Si2–N3", "group": "NH₃", "length_ang": 1.948, "bond_order": 0.46, "charge": -0.74, "hydrogen_bonds_accepted": 0, "angle_from_the_leaving_atom": 98}, {"atoms": "Si2–O4", "group": "OH", "length_ang": 1.684, "bond_order": 0.68, "charge": -0.92, "hydrogen_bonds_accepted": 0, "angle_from_the_leaving_atom": 102}, {"atoms": "Si2–F8", "group": "F", "length_ang": 2.584, "bond_order": 0.11, "charge": -0.63, "hydrogen_bonds_accepted": 2, "angle_from_the_leaving_atom": 174}, {"atoms": "Si2–O13", "group": "O(P)", "length_ang": 1.697, "bond_order": 0.61, "charge": -0.97, "hydrogen_bonds_accepted": 0, "angle_from_the_leaving_atom": 102}], "other_changing_bonds": [{"atoms": "F8–H37", "length_ang": 1.264, "bond_order": 0.3}, {"atoms": "O12–H36", "length_ang": 1.436, "bond_order": 0.24}, {"atoms": "O16–H36", "length_ang": 1.055, "bond_order": 0.59}, {"atoms": "O16–H37", "length_ang": 1.106, "bond_order": 0.53}]}, {"point": "intermediate 3", "what": "an adduct", "molecules": "Si₃H₁₅PN₃O₅F + 3 H₂O", "free_energy_at_25_C_kJ_per_mol": {"ωB97M-V": -95.9, "PBE0-D3(BJ)": -92.8, "r²SCAN-D4": -100.0, "LC-ωPBE-D3(BJ)": -102.8, "ωB97M-V in C-PCM": -85.5}, "energy_without_thermal_terms_by_ωB97M-V_kJ_per_mol": -192.4, "centre": "Si2", "centre's_charge": 1.78, "centre's_neighbours": [{"atoms": "Si2–N5", "group": "N(Si)(Si), which leaves", "length_ang": 1.815, "bond_order": 0.62, "charge": -1.32, "hydrogen_bonds_accepted": 0}, {"atoms": "Si2–N1", "group": "NH₃", "length_ang": 1.972, "bond_order": 0.45, "charge": -0.74, "hydrogen_bonds_accepted": 0, "angle_from_the_leaving_atom": 178}, {"atoms": "Si2–N3", "group": "NH₃", "length_ang": 1.983, "bond_order": 0.45, "charge": -0.75, "hydrogen_bonds_accepted": 0, "angle_from_the_leaving_atom": 91}, {"atoms": "Si2–O4", "group": "OH", "length_ang": 1.745, "bond_order": 0.59, "charge": -0.88, "hydrogen_bonds_accepted": 1, "angle_from_the_leaving_atom": 97}, {"atoms": "Si2–F8", "group": "F", "length_ang": 1.714, "bond_order": 0.48, "charge": -0.63, "hydrogen_bonds_accepted": 0, "angle_from_the_leaving_atom": 93}, {"atoms": "Si2–O13", "group": "O(P)", "length_ang": 1.787, "bond_order": 0.49, "charge": -0.98, "hydrogen_bonds_accepted": 0, "angle_from_the_leaving_atom": 93}]}, {"point": "saddle 4", "what": "Between the two ends of its descents, Si2–O13 breaks.", "unstable_mode_per_cm": "40i", "that_mode_mostly_changes": ["Si2–O13"], "free_energy_at_25_C_kJ_per_mol": {"ωB97M-V": -51.7, "PBE0-D3(BJ)": -49.2, "r²SCAN-D4": -55.6, "LC-ωPBE-D3(BJ)": -55.5, "ωB97M-V in C-PCM": -41.2}, "energy_without_thermal_terms_by_ωB97M-V_kJ_per_mol": -135.1, "centre": "Si2", "centre's_charge": 1.84, "centre's_neighbours": [{"atoms": "Si2–N5", "group": "N(Si)(Si), which leaves", "length_ang": 1.731, "bond_order": 0.72, "charge": -1.34, "hydrogen_bonds_accepted": 0}, {"atoms": "Si2–N1", "group": "NH₃", "length_ang": 1.929, "bond_order": 0.48, "charge": -0.75, "hydrogen_bonds_accepted": 0, "angle_from_the_leaving_atom": 101}, {"atoms": "Si2–N3", "group": "NH₃", "length_ang": 1.914, "bond_order": 0.49, "charge": -0.76, "hydrogen_bonds_accepted": 0, "angle_from_the_leaving_atom": 102}, {"atoms": "Si2–O4", "group": "OH", "length_ang": 1.671, "bond_order": 0.71, "charge": -0.88, "hydrogen_bonds_accepted": 1, "angle_from_the_leaving_atom": 109}, {"atoms": "Si2–F8", "group": "F", "length_ang": 1.66, "bond_order": 0.56, "charge": -0.6, "hydrogen_bonds_accepted": 0, "angle_from_the_leaving_atom": 105}, {"atoms": "Si2–O13", "group": "O(P)", "length_ang": 3.048, "bond_order": 0.05, "charge": -1.09, "hydrogen_bonds_accepted": 1, "angle_from_the_leaving_atom": 168}]}, {"point": "intermediate 4", "what": "an adduct", "molecules": "Si₃H₁₃N₃OF⁺ + H₂PO₄⁻ + 3 H₂O", "free_energy_at_25_C_kJ_per_mol": {"ωB97M-V": -71.1, "PBE0-D3(BJ)": -73.9, "r²SCAN-D4": -79.5, "LC-ωPBE-D3(BJ)": -75.9, "ωB97M-V in C-PCM": -60.3}, "energy_without_thermal_terms_by_ωB97M-V_kJ_per_mol": -155.1, "centre": "Si2", "centre's_charge": 1.85, "centre's_neighbours": [{"atoms": "Si2–N5", "group": "N(Si)(Si), which leaves", "length_ang": 1.738, "bond_order": 0.7, "charge": -1.35, "hydrogen_bonds_accepted": 0}, {"atoms": "Si2–N1", "group": "NH₃", "length_ang": 1.954, "bond_order": 0.46, "charge": -0.75, "hydrogen_bonds_accepted": 0, "angle_from_the_leaving_atom": 94}, {"atoms": "Si2–N3", "group": "NH₃", "length_ang": 1.942, "bond_order": 0.47, "charge": -0.76, "hydrogen_bonds_accepted": 0, "angle_from_the_leaving_atom": 95}, {"atoms": "Si2–O4", "group": "OH", "length_ang": 1.638, "bond_order": 0.78, "charge": -0.9, "hydrogen_bonds_accepted": 1, "angle_from_the_leaving_atom": 118}, {"atoms": "Si2–F8", "group": "F", "length_ang": 1.64, "bond_order": 0.59, "charge": -0.59, "hydrogen_bonds_accepted": 0, "angle_from_the_leaving_atom": 115}]}, {"point": "saddle 5", "what": "Between the two ends of its descents, Si2–O14 forms.", "unstable_mode_per_cm": "43i", "that_mode_mostly_changes": ["Si2–O14"], "free_energy_at_25_C_kJ_per_mol": {"ωB97M-V": -53.4, "PBE0-D3(BJ)": -44.9, "r²SCAN-D4": -54.7, "LC-ωPBE-D3(BJ)": -53.2, "ωB97M-V in C-PCM": -40.4}, "energy_without_thermal_terms_by_ωB97M-V_kJ_per_mol": -137.8, "centre": "Si2", "centre's_charge": 1.82, "centre's_neighbours": [{"atoms": "Si2–N5", "group": "N(Si)(Si), which leaves", "length_ang": 1.75, "bond_order": 0.69, "charge": -1.34, "hydrogen_bonds_accepted": 0}, {"atoms": "Si2–N1", "group": "NH₃", "length_ang": 1.93, "bond_order": 0.49, "charge": -0.75, "hydrogen_bonds_accepted": 0, "angle_from_the_leaving_atom": 99}, {"atoms": "Si2–N3", "group": "NH₃", "length_ang": 1.922, "bond_order": 0.48, "charge": -0.75, "hydrogen_bonds_accepted": 0, "angle_from_the_leaving_atom": 99}, {"atoms": "Si2–O4", "group": "OH", "length_ang": 1.659, "bond_order": 0.73, "charge": -0.93, "hydrogen_bonds_accepted": 0, "angle_from_the_leaving_atom": 106}, {"atoms": "Si2–F8", "group": "F", "length_ang": 1.67, "bond_order": 0.54, "charge": -0.6, "hydrogen_bonds_accepted": 0, "angle_from_the_leaving_atom": 101}, {"atoms": "Si2–O14", "group": "OH₂", "length_ang": 2.638, "bond_order": 0.11, "charge": -0.74, "hydrogen_bonds_accepted": 1, "angle_from_the_leaving_atom": 175}]}, {"point": "intermediate 5", "what": "an adduct", "molecules": "Si₃H₁₅N₃O₂F⁺ + H₂PO₄⁻ + 2 H₂O", "free_energy_at_25_C_kJ_per_mol": {"ωB97M-V": -75.5, "PBE0-D3(BJ)": -73.0, "r²SCAN-D4": -81.6, "LC-ωPBE-D3(BJ)": -81.0, "ωB97M-V in C-PCM": -65.5}, "energy_without_thermal_terms_by_ωB97M-V_kJ_per_mol": -168.3, "centre": "Si2", "centre's_charge": 1.8, "centre's_neighbours": [{"atoms": "Si2–N5", "group": "N(Si)(Si), which leaves", "length_ang": 1.801, "bond_order": 0.63, "charge": -1.33, "hydrogen_bonds_accepted": 0}, {"atoms": "Si2–N1", "group": "NH₃", "length_ang": 1.946, "bond_order": 0.47, "charge": -0.75, "hydrogen_bonds_accepted": 0, "angle_from_the_leaving_atom": 93}, {"atoms": "Si2–N3", "group": "NH₃", "length_ang": 1.929, "bond_order": 0.48, "charge": -0.75, "hydrogen_bonds_accepted": 0, "angle_from_the_leaving_atom": 93}, {"atoms": "Si2–O4", "group": "OH₂", "length_ang": 1.918, "bond_order": 0.4, "charge": -0.7, "hydrogen_bonds_accepted": 0, "angle_from_the_leaving_atom": 176}, {"atoms": "Si2–F8", "group": "F", "length_ang": 1.697, "bond_order": 0.5, "charge": -0.62, "hydrogen_bonds_accepted": 0, "angle_from_the_leaving_atom": 93}, {"atoms": "Si2–O14", "group": "OH", "length_ang": 1.727, "bond_order": 0.59, "charge": -0.86, "hydrogen_bonds_accepted": 1, "angle_from_the_leaving_atom": 96}]}, {"point": "saddle 6", "what": "Between the two ends of its descents, H29 moves from O11 to N5 and H35 moves from O4 to O9.", "unstable_mode_per_cm": "566i", "that_mode_mostly_changes": ["O4–H35", "O9–H35"], "free_energy_at_25_C_kJ_per_mol": {"ωB97M-V": -50.5, "PBE0-D3(BJ)": -50.1, "r²SCAN-D4": -59.7, "LC-ωPBE-D3(BJ)": -58.4, "ωB97M-V in C-PCM": -41.7}, "energy_without_thermal_terms_by_ωB97M-V_kJ_per_mol": -131.7, "centre": "Si2", "centre's_charge": 1.78, "centre's_neighbours": [{"atoms": "Si2–N5", "group": "N(Si)(Si), which leaves", "length_ang": 1.877, "bond_order": 0.57, "charge": -1.28, "hydrogen_bonds_accepted": 1}, {"atoms": "Si2–N1", "group": "NH₃", "length_ang": 1.983, "bond_order": 0.44, "charge": -0.76, "hydrogen_bonds_accepted": 0, "angle_from_the_leaving_atom": 175}, {"atoms": "Si2–N3", "group": "NH₃", "length_ang": 1.957, "bond_order": 0.47, "charge": -0.75, "hydrogen_bonds_accepted": 0, "angle_from_the_leaving_atom": 91}, {"atoms": "Si2–O4", "group": "OH", "length_ang": 1.797, "bond_order": 0.49, "charge": -0.78, "hydrogen_bonds_accepted": 1, "angle_from_the_leaving_atom": 94}, {"atoms": "Si2–F8", "group": "F", "length_ang": 1.707, "bond_order": 0.49, "charge": -0.63, "hydrogen_bonds_accepted": 0, "angle_from_the_leaving_atom": 92}, {"atoms": "Si2–O14", "group": "OH", "length_ang": 1.721, "bond_order": 0.61, "charge": -0.92, "hydrogen_bonds_accepted": 0, "angle_from_the_leaving_atom": 95}], "other_changing_bonds": [{"atoms": "O4–H35", "length_ang": 1.211, "bond_order": 0.41}, {"atoms": "O9–H35", "length_ang": 1.194, "bond_order": 0.43}, {"atoms": "O11–H29", "length_ang": 1.032, "bond_order": 0.66}]}, {"point": "intermediate 6", "what": "an adduct", "molecules": "Si₃H₁₅N₃O₂F⁺ + H₂PO₄⁻ + 2 H₂O", "free_energy_at_25_C_kJ_per_mol": {"ωB97M-V": -75.7, "PBE0-D3(BJ)": -69.9, "r²SCAN-D4": -76.2, "LC-ωPBE-D3(BJ)": -81.2, "ωB97M-V in C-PCM": -64.7}, "energy_without_thermal_terms_by_ωB97M-V_kJ_per_mol": -173.1, "centre": "Si2", "centre's_charge": 1.8, "centre's_neighbours": [{"atoms": "Si2–N5", "group": "NH(Si)(Si), which leaves", "length_ang": 2.009, "bond_order": 0.43, "charge": -1.09, "hydrogen_bonds_accepted": 0}, {"atoms": "Si2–N1", "group": "NH₃", "length_ang": 1.945, "bond_order": 0.47, "charge": -0.76, "hydrogen_bonds_accepted": 0, "angle_from_the_leaving_atom": 175}, {"atoms": "Si2–N3", "group": "NH₃", "length_ang": 1.934, "bond_order": 0.49, "charge": -0.77, "hydrogen_bonds_accepted": 0, "angle_from_the_leaving_atom": 88}, {"atoms": "Si2–O4", "group": "OH", "length_ang": 1.731, "bond_order": 0.58, "charge": -0.88, "hydrogen_bonds_accepted": 1, "angle_from_the_leaving_atom": 92}, {"atoms": "Si2–F8", "group": "F", "length_ang": 1.708, "bond_order": 0.49, "charge": -0.62, "hydrogen_bonds_accepted": 0, "angle_from_the_leaving_atom": 88}, {"atoms": "Si2–O14", "group": "OH", "length_ang": 1.715, "bond_order": 0.62, "charge": -0.92, "hydrogen_bonds_accepted": 0, "angle_from_the_leaving_atom": 91}]}, {"point": "saddle 7", "what": "Between the two ends of its descents, Si2–N5 breaks.", "unstable_mode_per_cm": "97i", "that_mode_mostly_changes": ["Si2–N5"], "free_energy_at_25_C_kJ_per_mol": {"ωB97M-V": -55.4, "PBE0-D3(BJ)": -47.7, "r²SCAN-D4": -56.9, "LC-ωPBE-D3(BJ)": -57.2, "ωB97M-V in C-PCM": -31.1}, "energy_without_thermal_terms_by_ωB97M-V_kJ_per_mol": -150.0, "centre": "Si2", "centre's_charge": 1.85, "centre's_neighbours": [{"atoms": "Si2–N5", "group": "NH(Si)(Si), which leaves", "length_ang": 2.528, "bond_order": 0.19, "charge": -1.14, "hydrogen_bonds_accepted": 0}, {"atoms": "Si2–N1", "group": "NH₃", "length_ang": 1.921, "bond_order": 0.49, "charge": -0.75, "hydrogen_bonds_accepted": 0, "angle_from_the_leaving_atom": 83}, {"atoms": "Si2–N3", "group": "NH₃", "length_ang": 1.916, "bond_order": 0.5, "charge": -0.77, "hydrogen_bonds_accepted": 0, "angle_from_the_leaving_atom": 82}, {"atoms": "Si2–O4", "group": "OH", "length_ang": 1.679, "bond_order": 0.68, "charge": -0.93, "hydrogen_bonds_accepted": 0, "angle_from_the_leaving_atom": 174}, {"atoms": "Si2–F8", "group": "F", "length_ang": 1.669, "bond_order": 0.53, "charge": -0.61, "hydrogen_bonds_accepted": 0, "angle_from_the_leaving_atom": 80}, {"atoms": "Si2–O14", "group": "OH", "length_ang": 1.697, "bond_order": 0.65, "charge": -0.9, "hydrogen_bonds_accepted": 1, "angle_from_the_leaving_atom": 84}]}, {"point": "the products' complex", "molecules": "SiH₈N₂O₂F⁺ + H₂PO₄⁻ + Si₂H₇N + 2 H₂O", "free_energy_at_25_C_kJ_per_mol": {"ωB97M-V": -102.9, "PBE0-D3(BJ)": -102.9, "r²SCAN-D4": -113.8, "LC-ωPBE-D3(BJ)": -101.9, "ωB97M-V in C-PCM": -87.0}, "energy_without_thermal_terms_by_ωB97M-V_kJ_per_mol": -193.9, "centre": "Si2", "centre's_charge": 1.91, "centre's_neighbours": [{"atoms": "Si2–N5", "group": "NH(Si)(Si), which leaves", "length_ang": 4.034, "bond_order": 0, "charge": -1.18, "hydrogen_bonds_accepted": 1}, {"atoms": "Si2–N1", "group": "NH₃", "length_ang": 1.923, "bond_order": 0.48, "charge": -0.77, "hydrogen_bonds_accepted": 0}, {"atoms": "Si2–N3", "group": "NH₃", "length_ang": 1.943, "bond_order": 0.46, "charge": -0.76, "hydrogen_bonds_accepted": 0}, {"atoms": "Si2–O4", "group": "OH", "length_ang": 1.636, "bond_order": 0.76, "charge": -0.92, "hydrogen_bonds_accepted": 0}, {"atoms": "Si2–F8", "group": "F", "length_ang": 1.636, "bond_order": 0.59, "charge": -0.6, "hydrogen_bonds_accepted": 0}, {"atoms": "Si2–O14", "group": "OH", "length_ang": 1.65, "bond_order": 0.73, "charge": -0.89, "hydrogen_bonds_accepted": 1}]}], "net_reaction": {"about": "That bond's reaction with the neutral reagent, between separate molecules in the continuum with no explicit water, each at 1 mol/L but for water, which is pure. Against eight measured equilibria, ωB97M-V's net reactions are 28 kJ/mol (109%) too favourable for the four in which HF replaces a borate's OH, and 6 (47%) off on average for the rest. Against the NBS tables (Wagman et al., J. Phys. Chem. Ref. Data 11, Suppl. 2, 1982), ωB97M-V in SMD hydrates a lone HF 14 kJ/mol (43%) too weakly, and a water 4 kJ/mol (16%) too strongly, which by itself makes the side with HF too high.", "smiles": "F + N[Si](N)(O)N([SiH3])[SiH3] >> N[Si](N)(O)F + [SiH3]N[SiH3]", "free_energy_at_25_C_kJ_per_mol": {"ωB97M-V": -82.5, "PBE0-D3(BJ)": -77.9, "r²SCAN-D4": -87.3, "LC-ωPBE-D3(BJ)": -76.1, "CCSD(T)": -81.9, "ωB97M-V in C-PCM": -81.8}, "energy_without_thermal_terms_by_ωB97M-V_kJ_per_mol": -68.6}, "other_saddles_or_held_points": {"about": "These are the structures' own B3LYP-D4 energies, with no thermal terms, above the reactants' complex. None is on the paths above.", "list": [{"between": ["intermediate 5", "an adduct"], "is_a_saddle": true, "energy_kJ_per_mol": -47.4, "changing_bonds_ang": ["O–H 1.26", "O–H 1.16"]}, {"between": ["intermediate 4", "an adduct"], "is_a_saddle": true, "energy_kJ_per_mol": -14.0, "changing_bonds_ang": ["N–H 1.42", "O–H 1.12"]}, {"between": ["intermediate 6", "an adduct"], "is_a_saddle": true, "energy_kJ_per_mol": -5.1, "changing_bonds_ang": ["N–H 1.36", "O–H 1.19"]}, {"between": ["the reactants' complex", "intermediate 2"], "is_a_saddle": true, "energy_kJ_per_mol": 28.0, "changing_bonds_ang": ["Si–O 2.87"]}, {"between": ["the reactants' complex", "an adduct"], "is_a_saddle": true, "energy_kJ_per_mol": 32.3, "changing_bonds_ang": ["Si–F 2.56"]}]}, "starts_in_the_search": 9738, "series": ["Si–N(SiH₃)₂, with NH₂ or OH on the centre, in which what changes is the number of OH groups on the centre", "Si(NH₂)₂(OH)–N(SiH₃)₂ with each etchant"], "structures_ang": {"the separate cluster": ["N 1.987 1.061 -0.650", "Si 0.442 0.920 0.064", "N -0.591 1.899 -0.873", "O 0.625 1.279 1.675", "N -0.298 -0.651 0.162", "Si -0.706 -1.479 -1.315", "Si -0.677 -1.384 1.695", "H 2.804 0.683 -0.176", "H 2.095 1.005 -1.660", "H -1.601 1.843 -0.770", "H -0.300 2.818 -1.198", "H 1.101 2.090 1.905", "H -0.417 -2.929 -1.187", "H 0.102 -0.922 -2.426", "H -2.144 -1.333 -1.663", "H 0.535 -1.674 2.501", "H -1.361 -2.672 1.405", "H -1.596 -0.552 2.509"], "the reactants' complex": ["N 0.130 0.371 -1.102", "Si -1.241 0.579 0.039", "N -0.790 -0.578 1.335", "O -2.590 0.114 -0.691", "N -1.368 2.159 0.612", "Si -0.344 2.883 1.853", "Si -2.566 3.226 -0.137", "F 0.147 -2.168 -1.946", "O 3.915 0.598 2.252", "P 2.866 -0.081 1.243", "O 1.781 -0.665 2.108", "O 2.421 0.905 0.193", "O 3.751 -1.226 0.580", "O -0.775 -3.153 0.311", "O 2.708 -2.495 -1.470", "O -2.401 -1.759 -2.491", "H 0.189 -0.619 -1.477", "H 0.046 0.992 -1.917", "H -1.385 -0.487 2.168", "H -0.892 -1.577 0.996", "H -2.578 -0.603 -1.410", "H 0.359 1.797 2.564", "H 0.635 3.811 1.242", "H -1.207 3.637 2.791", "H -2.503 3.105 -1.611", "H -2.200 4.601 0.276", "H -3.931 2.909 0.337", "H 2.856 -3.448 -1.379", "H 4.650 1.056 1.811", "H 0.229 -0.525 1.669", "H 1.070 0.591 -0.643", "H -1.643 -3.546 0.136", "H -0.423 -2.889 -0.579", "H 1.734 -2.396 -1.649", "H 3.314 -1.699 -0.199", "H -1.437 -1.987 -2.421", "H -2.528 -1.432 -3.395"], "saddle 1": ["N -0.307 3.065 -1.006", "Si -0.043 1.247 -0.536", "N 0.544 1.562 1.038", "O -1.597 0.860 -0.834", "N 1.010 0.758 -1.803", "Si 0.314 -0.085 -3.170", "Si 2.730 1.055 -1.811", "F 2.470 -1.575 0.452", "O -0.914 -1.704 2.451", "P -0.968 -1.824 0.873", "O -2.315 -1.440 0.323", "O -0.705 -3.349 0.604", "O 0.152 -0.967 0.266", "O -3.832 0.317 1.831", "O -1.399 0.797 3.052", "O 1.731 -4.135 1.106", "H -0.694 3.144 -1.954", "H -0.971 3.541 -0.383", "H 1.120 0.853 1.486", "H 0.912 2.491 1.240", "H -1.957 -0.002 -0.502", "H -0.310 -1.368 -2.774", "H -0.702 0.748 -3.859", "H 1.429 -0.355 -4.112", "H 3.088 2.014 -2.889", "H 3.486 -0.196 -2.054", "H 3.120 1.639 -0.508", "H 0.554 3.625 -0.998", "H 1.879 -4.340 2.043", "H -1.070 -0.752 2.772", "H 0.225 -3.687 0.831", "H -3.371 -0.342 1.260", "H -4.171 0.985 1.216", "H -2.304 0.805 2.658", "H -0.818 1.211 2.370", "H 2.200 -3.288 0.949", "H 1.484 -1.309 0.372"], "intermediate 1": ["N 0.250 2.935 -0.854", "Si 0.243 1.022 -0.293", "N 0.938 1.504 1.214", "O -1.377 1.069 -0.669", "N 1.279 0.577 -1.641", "Si 0.516 0.000 -3.088", "Si 2.987 0.488 -1.369", "F -3.503 -2.506 -1.270", "O -0.712 -1.565 2.534", "P -0.842 -1.656 0.970", "O -2.263 -1.385 0.526", "O -0.440 -3.119 0.603", "O 0.161 -0.695 0.329", "O -3.563 0.620 2.005", "O -1.098 0.905 3.216", "O 2.099 -3.511 0.286", "H -0.148 3.038 -1.791", "H -0.308 3.534 -0.236", "H 1.431 0.801 1.760", "H 1.379 2.414 1.329", "H -1.889 0.271 -0.442", "H -0.380 -1.154 -2.820", "H -0.306 1.063 -3.724", "H 1.563 -0.427 -4.047", "H 3.675 0.202 -2.650", "H 3.346 -0.583 -0.397", "H 3.502 1.769 -0.819", "H 1.191 3.338 -0.891", "H 2.537 -3.822 1.095", "H -0.848 -0.614 2.893", "H 0.560 -3.287 0.506", "H -3.208 -0.106 1.445", "H -3.829 1.310 1.379", "H -1.998 0.984 2.816", "H -0.482 1.310 2.560", "H 2.519 -2.656 0.089", "H -2.982 -2.066 -0.552"], "saddle 2": ["N -0.653 1.747 -1.684", "Si -0.079 0.077 -0.786", "N 1.184 1.046 0.024", "O -1.613 0.042 -0.165", "N 0.320 -0.713 -2.289", "Si -0.649 -0.653 -3.732", "Si 1.717 -1.761 -2.345", "F -1.212 1.022 3.399", "O 0.830 -2.346 2.488", "P -0.060 -2.360 1.206", "O -1.516 -2.154 1.463", "O 0.297 -3.813 0.656", "O 0.501 -1.348 0.187", "O -0.015 -1.011 4.477", "O -1.256 3.823 0.307", "O 0.260 2.249 2.043", "H 0.036 2.122 -2.343", "H -1.529 1.634 -2.203", "H 1.964 0.479 0.360", "H 1.581 1.809 -0.531", "H -1.796 -0.705 0.450", "H -2.049 -0.312 -3.380", "H -0.161 0.360 -4.705", "H -0.622 -1.979 -4.396", "H 2.174 -1.790 -3.761", "H 1.428 -3.161 -1.951", "H 2.819 -1.230 -1.512", "H -0.848 2.501 -0.996", "H 0.695 1.669 1.144", "H -0.511 -0.230 4.104", "H -0.031 -3.996 -0.241", "H -0.667 -1.517 4.985", "H 0.467 -1.808 3.293", "H -0.709 3.418 1.016", "H -0.830 4.672 0.116", "H 0.993 2.588 2.580", "H -0.461 1.629 2.720"], "intermediate 2": ["N -1.394 -0.480 -0.090", "Si 0.142 0.688 0.289", "N 1.762 1.777 0.472", "O -0.419 1.850 -0.722", "N -0.241 0.795 1.988", "Si -1.395 2.000 2.486", "Si 0.562 -0.243 3.132", "F 3.599 0.905 -1.752", "O 2.811 -1.374 -1.794", "P 1.447 -1.669 -1.212", "O 1.584 -3.018 -0.385", "O 0.292 -1.737 -2.166", "O 1.156 -0.580 -0.090", "O -0.754 -3.310 0.875", "O -2.469 1.378 -2.378", "O -0.788 -0.056 -3.960", "H -2.299 -0.046 0.108", "H -1.401 -0.777 -1.072", "H 1.549 2.756 0.684", "H 2.378 1.440 1.218", "H -1.232 1.706 -1.275", "H -0.851 3.375 2.339", "H -2.621 1.909 1.652", "H -1.750 1.772 3.905", "H 0.113 -1.653 3.019", "H 0.273 0.241 4.501", "H 2.030 -0.218 2.905", "H -0.093 0.520 -4.313", "H 3.274 -0.062 -1.774", "H 0.737 -3.242 0.098", "H -1.344 -1.353 0.453", "H -2.768 2.173 -2.845", "H -1.316 -4.050 0.595", "H 2.328 1.761 -0.387", "H -1.913 0.881 -3.034", "H -0.328 -0.646 -3.308", "H -0.662 -3.411 1.836"], "saddle 3": ["N 1.098 -0.743 -1.339", "Si -0.368 0.363 -0.776", "N -1.396 1.808 0.030", "O -0.175 1.320 -2.148", "N -1.697 -0.668 -1.238", "Si -2.370 -1.754 -0.057", "Si -2.309 -0.591 -2.867", "F 1.588 1.993 -0.335", "O -0.250 -1.349 2.986", "P 0.678 -0.316 2.181", "O 1.991 -1.019 1.991", "O 0.696 0.999 2.927", "O -0.066 -0.145 0.814", "O 3.691 0.365 0.261", "O 1.631 -3.164 0.318", "O 1.467 3.059 1.771", "H 1.058 -0.919 -2.346", "H 2.006 -0.301 -1.156", "H -0.799 2.582 0.340", "H -2.060 2.206 -0.640", "H 0.561 1.946 -2.072", "H -1.409 -2.807 0.356", "H -3.553 -2.420 -0.653", "H -2.814 -1.031 1.161", "H -2.921 0.725 -3.179", "H -1.245 -0.855 -3.868", "H -3.353 -1.631 -3.024", "H 1.136 -1.658 -0.859", "H 0.775 3.742 1.782", "H -1.134 -1.007 3.200", "H -1.928 1.505 0.851", "H 3.057 1.075 0.029", "H 3.184 -0.173 0.910", "H 0.777 -3.542 0.577", "H 1.804 -2.462 0.991", "H 1.119 2.233 2.328", "H 1.531 2.634 0.752"], "intermediate 3": ["N 0.918 1.988 0.886", "Si -0.488 1.187 -0.241", "N 0.477 1.942 -1.800", "O -1.195 0.673 1.269", "N -1.756 0.469 -1.323", "Si -3.039 1.482 -1.884", "Si -1.717 -1.221 -1.683", "F -1.272 2.711 -0.196", "O 3.010 -0.272 0.180", "P 1.909 -0.792 -0.824", "O 2.277 -0.371 -2.202", "O 1.840 -2.357 -0.708", "O 0.538 -0.273 -0.327", "O -0.043 -1.174 2.746", "O 2.582 -0.562 2.714", "O 0.497 -3.356 1.253", "H 0.640 2.923 1.197", "H 1.054 1.426 1.730", "H 1.109 1.261 -2.248", "H 1.037 2.775 -1.594", "H -2.128 0.441 1.163", "H -3.918 2.005 -0.804", "H -2.540 2.648 -2.664", "H -3.911 0.701 -2.801", "H -0.599 -1.622 -2.576", "H -2.972 -1.582 -2.396", "H -1.659 -2.080 -0.473", "H -0.509 -0.473 2.196", "H 2.840 -0.423 1.173", "H -0.524 -1.233 3.585", "H 1.843 2.080 0.457", "H 1.623 -0.802 2.811", "H 0.230 -2.595 1.833", "H -0.202 2.231 -2.508", "H 3.075 -1.308 3.089", "H 1.309 -2.742 0.076", "H -0.334 -3.704 0.894"], "saddle 4": ["N -0.684 -1.901 1.673", "Si -0.073 -0.084 1.453", "N 1.066 1.319 0.822", "O -0.890 -0.110 -0.005", "N -1.046 0.730 2.630", "Si -0.418 0.978 4.240", "Si -2.645 1.252 2.160", "F 1.262 -0.596 2.297", "O 2.143 -3.139 -2.002", "P 1.562 -1.646 -1.833", "O -0.019 -1.904 -1.764", "O 1.912 -0.958 -3.128", "O 2.022 -1.015 -0.556", "O 0.461 -1.572 -5.370", "O -0.671 2.061 -1.508", "O 1.235 1.644 -3.372", "H -1.669 -2.012 1.412", "H -0.155 -2.558 1.087", "H 0.572 2.058 0.310", "H 1.618 1.761 1.562", "H -0.849 0.697 -0.593", "H 0.886 1.685 4.194", "H -1.384 1.799 5.006", "H -0.217 -0.310 4.951", "H -2.592 2.235 1.050", "H -3.291 1.888 3.331", "H -3.479 0.105 1.722", "H 2.025 2.168 -3.172", "H 2.028 -3.695 -1.213", "H -0.460 -1.273 -1.130", "H -0.584 -2.229 2.639", "H -1.482 2.347 -1.953", "H -0.405 -1.857 -5.044", "H 1.722 0.872 0.162", "H 0.007 1.930 -2.225", "H 1.521 0.697 -3.282", "H 0.975 -1.366 -4.551"], "intermediate 4": ["N 0.225 -0.980 -3.067", "Si -0.179 0.330 -1.675", "N -0.781 1.387 -0.161", "O 1.098 -0.267 -0.841", "N 0.078 1.699 -2.713", "Si 1.670 2.417 -2.727", "Si -1.232 2.309 -3.690", "F -1.700 -0.284 -1.708", "O 1.188 -2.041 2.538", "P 0.805 -0.491 2.636", "O 1.585 0.315 1.628", "O 0.933 -0.109 4.082", "O -0.720 -0.408 2.146", "O 1.258 -2.897 0.008", "O -2.406 -1.658 3.750", "O -0.697 -1.333 5.839", "H -0.388 -0.896 -3.884", "H 1.187 -0.887 -3.408", "H -1.643 1.899 -0.373", "H -0.091 2.087 0.128", "H 1.300 0.027 0.107", "H 2.682 1.461 -3.246", "H 2.075 2.806 -1.353", "H 1.641 3.616 -3.593", "H -2.359 2.759 -2.833", "H -0.741 3.445 -4.499", "H -1.748 1.245 -4.589", "H -3.219 -1.158 3.917", "H 1.221 -2.398 1.602", "H 1.271 -2.019 -0.439", "H 0.131 -1.945 -2.730", "H -1.883 -1.599 4.592", "H 2.104 -3.311 -0.222", "H -0.968 0.805 0.672", "H -1.392 -0.874 2.735", "H -0.034 -0.898 5.236", "H -0.275 -2.154 6.132"], "saddle 5": ["N -1.090 1.047 -1.266", "Si -1.442 -0.528 -0.208", "N -1.773 -1.665 1.306", "O 0.176 -0.813 0.020", "N -1.934 -1.614 -1.489", "Si -3.603 -1.683 -1.972", "Si -0.698 -2.586 -2.233", "F -2.902 0.193 0.164", "O 2.839 1.993 1.459", "P 2.040 2.189 0.087", "O 0.690 2.752 0.432", "O 2.086 0.923 -0.722", "O 2.817 3.367 -0.694", "O -0.939 1.109 1.798", "O 5.125 0.696 1.195", "O 1.301 0.333 3.317", "H -1.950 1.442 -1.656", "H -0.617 1.800 -0.737", "H -2.748 -1.968 1.382", "H -1.540 -1.175 2.176", "H 4.982 -0.257 1.080", "H -4.085 -0.377 -2.490", "H -4.486 -2.075 -0.843", "H -3.751 -2.692 -3.048", "H -0.080 -3.543 -1.280", "H -1.317 -3.370 -3.329", "H 0.383 -1.753 -2.818", "H 1.905 0.868 2.767", "H -0.363 1.809 1.394", "H 0.427 0.510 2.911", "H -0.475 0.833 -2.058", "H 5.695 0.768 1.977", "H 0.870 -0.186 -0.305", "H -1.189 -2.507 1.277", "H 3.707 1.495 1.364", "H 3.666 3.092 -1.078", "H -1.725 1.572 2.122"], "intermediate 5": ["N 1.024 -3.228 -0.089", "Si 0.716 -1.389 -0.648", "N 0.212 0.375 -1.242", "O -1.141 -1.868 -0.660", "N 2.478 -1.026 -0.733", "Si 3.242 -0.332 0.658", "Si 3.348 -1.349 -2.194", "F 0.652 -1.932 -2.255", "O -2.845 -0.818 0.884", "P -2.666 0.651 1.195", "O -1.277 0.869 1.961", "O -2.460 1.354 -0.231", "O -3.732 1.334 1.996", "O 0.485 -0.860 0.979", "O -3.550 4.020 2.255", "O -2.073 3.958 -0.030", "H 0.180 -3.700 0.248", "H 1.727 -3.298 0.654", "H -0.769 0.638 -1.065", "H 0.374 0.481 -2.248", "H -3.634 3.030 2.240", "H 2.689 0.999 1.023", "H 4.684 -0.131 0.356", "H 3.172 -1.203 1.861", "H 2.856 -0.559 -3.354", "H 3.310 -2.785 -2.581", "H 4.777 -0.990 -1.999", "H -2.522 4.469 -0.721", "H -0.556 0.273 1.602", "H -2.594 4.123 0.799", "H 1.378 -3.789 -0.871", "H -3.041 4.221 3.055", "H -1.837 -1.439 -0.019", "H 0.783 1.090 -0.782", "H -1.550 -2.005 -1.529", "H -2.313 2.351 -0.191", "H 0.475 -1.532 1.675"], "saddle 6": ["N -2.248 1.344 -1.233", "Si -0.513 0.388 -1.331", "N 0.049 1.634 0.070", "O -1.128 -0.649 0.002", "N 1.190 -0.400 -1.352", "Si 2.500 0.560 -2.014", "Si 1.208 -2.078 -1.872", "F -0.057 1.554 -2.491", "O -0.119 -1.104 2.136", "P 1.389 -1.415 2.261", "O 2.163 -0.607 1.154", "O 1.950 -1.172 3.611", "O 1.610 -2.923 1.758", "O -1.201 -0.704 -2.470", "O -2.369 2.182 1.641", "O -1.544 0.623 3.724", "H -2.526 1.626 -0.283", "H -2.253 2.188 -1.814", "H -0.726 1.898 0.704", "H 0.795 1.278 0.672", "H -2.463 3.094 1.954", "H 3.779 -0.135 -1.707", "H 2.441 0.722 -3.489", "H 2.543 1.895 -1.375", "H 2.541 -2.636 -1.515", "H 0.185 -2.882 -1.171", "H 1.063 -2.247 -3.340", "H -1.008 -0.042 3.230", "H 1.762 -0.585 0.203", "H -2.236 0.110 4.169", "H -2.989 0.738 -1.595", "H -2.138 1.648 2.442", "H -1.576 -1.450 -0.309", "H 0.401 2.505 -0.337", "H -0.602 -0.892 1.064", "H 1.155 -3.594 2.294", "H -1.025 -0.472 -3.392"], "intermediate 6": ["N -2.238 1.378 -1.235", "Si -0.558 0.400 -1.294", "N 0.083 1.523 0.144", "O -1.110 -0.685 -0.065", "N 1.257 -0.458 -1.335", "Si 2.540 0.522 -2.140", "Si 1.188 -2.160 -1.933", "F 0.034 1.573 -2.386", "O -0.191 -1.208 2.301", "P 1.412 -1.269 2.370", "O 1.985 -0.288 1.379", "O 1.806 -1.186 3.805", "O 1.783 -2.718 1.750", "O -1.107 -0.631 -2.549", "O -2.379 2.179 1.631", "O -1.652 0.634 3.762", "H -2.498 1.685 -0.285", "H -2.232 2.210 -1.834", "H -0.688 1.818 0.768", "H 0.773 1.037 0.743", "H -2.445 3.097 1.933", "H 3.813 -0.209 -1.929", "H 2.267 0.607 -3.585", "H 2.621 1.840 -1.484", "H 2.464 -2.781 -1.504", "H 0.069 -2.899 -1.329", "H 1.146 -2.145 -3.408", "H -1.117 -0.064 3.320", "H 1.565 -0.522 -0.333", "H -2.368 0.158 4.210", "H -2.998 0.781 -1.572", "H -2.182 1.646 2.442", "H -1.584 -1.456 -0.408", "H 0.527 2.378 -0.197", "H -0.552 -1.031 1.370", "H 1.522 -3.462 2.319", "H -0.954 -0.296 -3.443"], "saddle 7": ["N -0.073 1.134 2.773", "Si -0.706 -0.405 1.813", "N -0.870 -1.935 0.672", "O -2.067 -0.697 2.752", "N 1.457 -0.131 0.534", "Si 2.650 -1.300 1.121", "Si 2.072 1.499 0.233", "F 0.321 -1.302 2.775", "O 0.200 -1.216 -1.835", "P -0.377 -0.117 -2.695", "O 0.294 0.183 -3.998", "O -0.400 1.239 -1.834", "O -1.914 -0.433 -3.022", "O -1.324 0.618 0.608", "O -3.461 -0.434 -0.788", "O 2.203 2.121 -4.183", "H -0.184 2.014 2.260", "H 0.899 1.071 3.091", "H -1.857 -2.204 0.603", "H -0.545 -1.764 -0.304", "H -3.804 -1.290 -0.483", "H 3.057 -0.945 2.495", "H 2.075 -2.660 1.048", "H 3.861 -1.257 0.257", "H 2.691 1.595 -1.108", "H 1.002 2.509 0.370", "H 3.103 1.752 1.269", "H 1.512 1.419 -4.091", "H -2.138 0.265 0.179", "H 2.595 2.186 -3.299", "H -0.636 1.231 3.626", "H -4.241 0.135 -0.881", "H -2.869 -0.222 2.494", "H -0.375 -2.758 1.027", "H 1.064 -0.493 -0.358", "H -2.497 -0.504 -2.221", "H -0.718 1.098 -0.900"], "the products' complex": ["N -0.693 2.202 1.925", "Si -0.456 0.300 2.079", "N -0.267 -1.608 2.400", "O 1.055 0.452 1.471", "N 2.170 -0.954 -0.715", "Si 3.486 0.147 -1.017", "Si 2.316 -2.686 -0.628", "F -0.624 0.466 3.698", "O -1.558 -1.765 -0.941", "P -1.305 -0.907 -2.279", "O -1.135 -1.876 -3.400", "O -2.680 -0.113 -2.523", "O -0.195 0.086 -2.015", "O -1.786 -0.052 1.170", "O -0.517 2.526 -0.991", "O -3.007 1.670 -0.504", "H -1.606 2.536 2.252", "H 0.014 2.711 2.465", "H -0.148 -2.149 1.536", "H -1.089 -2.000 2.872", "H -0.348 1.639 -1.417", "H 4.098 -0.024 -2.363", "H 4.542 -0.084 -0.001", "H 2.971 1.532 -0.911", "H 3.620 -2.999 0.007", "H 2.265 -3.335 -1.964", "H 1.215 -3.246 0.193", "H -3.759 2.265 -0.365", "H -2.294 0.649 0.686", "H -2.221 2.233 -0.721", "H -0.587 2.499 0.939", "H 1.302 -0.640 -1.197", "H -0.230 3.196 -1.628", "H 0.542 -1.821 2.992", "H 1.452 -0.208 0.849", "H -2.887 0.560 -1.821", "H -1.654 -1.200 -0.133"]}, "run_times": ["search by a learned potential (OrbMol-v2) plus a model of solvation (37 atoms): 1,009 s on 32 vCPUs (Intel Xeon).", "convergence of saddles, with the descents to their ends, by B3LYP-D4 in C-PCM water, in PySCF, 12 runs (37 atoms): 483 to 1,824 s each on 16 vCPUs (AMD EPYC, Intel Xeon).", "relaxation of the lowest candidates by B3LYP-D4 in C-PCM water, in PySCF, 8 runs (37 atoms): 495 to 1,279 s each on 16 vCPUs (AMD EPYC, Intel Xeon).", "vibrations by B3LYP-D4 in C-PCM water, in PySCF, 30 runs (37 atoms): 726 to 1,781 s each on 32 vCPUs (AMD EPYC, Intel Xeon).", "def2-TZVPD single points in PySCF, in four functionals in SMD water, and in ωB97M-V also in C-PCM and a vacuum, 19 runs (37 atoms): 1,257 to 1,856 s each on 8 vCPUs (AMD EPYC, Intel Xeon).", "search by a learned potential (OrbMol-v2) plus a model of solvation, 2 runs (18 to 19 atoms): 113 to 689 s each on 16 vCPUs (AMD EPYC, Intel Xeon).", "relaxation of the lowest candidates by B3LYP-D4 in C-PCM water, in PySCF, 2 runs (18 to 19 atoms): 172 to 320 s each on 8 vCPUs (AMD EPYC).", "vibrations by B3LYP-D4 in C-PCM water, in PySCF, 2 runs (18 to 19 atoms): 299 to 368 s each on 16 vCPUs (AMD EPYC).", "search by a learned potential (OrbMol-v2) plus a model of solvation, 3 runs (2 to 10 atoms): 11 to 133 s each on 4 vCPUs (AMD EPYC).", "relaxation of the lowest candidates by B3LYP-D4 in C-PCM water, in PySCF, 3 runs (2 to 10 atoms): 12 to 53 s each on 4 vCPUs (AMD EPYC).", "vibrations by B3LYP-D4 in C-PCM water, in PySCF, 3 runs (2 to 10 atoms): 7 to 106 s each on 4 vCPUs (AMD EPYC).", "def2-TZVPD single points in PySCF, in four functionals in SMD water, and in ωB97M-V also in C-PCM and a vacuum, 5 runs (2 to 19 atoms): 11 to 360 s each on 4 vCPUs (AMD EPYC)."]}